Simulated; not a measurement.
{"formula": "LiGdOSe", "space_group": "P4/nmm", "property": "altermagnetism and spin splitting", "method": {"name": "r²SCAN", "program": "dft", "known_error": "Its classing of a given order agreed with a second analysis for all 137 antiferromagnets in our tests, so it is as sure as the calculated order and structure."}, "notes": ["In the calculated order, spins are opposed in all of the Gd–Gd pairs at 3.59 Å and in none at 3.94 Å. The real crystal's pattern can be another.", "The remaining notes are on the crystal's structure and ground state.", "The gap in r²SCAN is typically 20 to 30% too narrow, by our tests.", "r²SCAN can choose the wrong magnetic order, or give one to a crystal that really has none."], "values": {"is_altermagnet": false, "largest_spin_moment_within_a_sphere_μB": 6.85}, "structure": {"origin_choice": 2, "cell": {"a": 3.938, "c": 8.935}, "sites": [["Li", "2a", 0.75, 0.25, 0], ["Gd", "2c", 0.25, 0.25, 0.3728], ["O", "2b", 0.75, 0.25, 0.5], ["Se", "2c", 0.25, 0.25, 0.8223]], "relaxed_in": "r²SCAN", "starting_structure": "a calculated one, made by putting other elements into a structure from the Materials Project or the Crystallography Open Database and relaxing it with the learned potential PET-OMat"}, "ground_state": {"method": "r²SCAN", "program": "dft", "energy_above_hull_meV_per_atom": 9, "magnetic_order": "antiferromagnetic"}, "notes_on_the_results": {"notes": ["It isn't an altermagnet, since an inversion takes one spin's atoms to the other's, which makes the two spins' bands the same at every k-point. None of the orders that were searched is one."]}}